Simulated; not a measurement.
{"formula": "LaTiGe", "space_group": "P4/nmm", "property": "pair of antisites", "of": {"defect": "La and Ti on each other's sites", "charge": 0}, "method": {"name": "r²SCAN supercell, relaxed in a fixed cell", "program": "dft", "known_error": "It wasn't checked against measurement; in our tests larger cells changed it by up to 0.52 eV, and may change it by more where the two atoms aren't neighbours or leave their sites."}, "notes": ["Two nearby atoms of unlike elements, from among Ge, La and Ti, were exchanged in an antiferromagnetic supercell of 48 atoms that repeats every 10.2 Å, and all atoms were relaxed in the fixed cell.", "The remaining notes are on the crystal's structure and ground state.", "r²SCAN can give a metal moments that are too large, or that the real one lacks, and can choose the wrong order."], "caution": "The crystal's structure or ground state is in some doubt; see the notes after the results.", "values": {"energy_to_exchange_two_nearby_atoms_eV": 2.64}, "structure": {"origin_choice": 2, "cell": {"a": 4.154, "c": 8.293}, "sites": [["La", "2c", 0.25, 0.25, 0.3486], ["Ti", "2a", 0.75, 0.25, 0], ["Ge", "2c", 0.25, 0.25, 0.7882]], "relaxed_in": "r²SCAN", "starting_structure": "a calculated one from the Materials Project"}, "ground_state": {"method": "r²SCAN", "program": "dft", "energy_above_hull_meV_per_atom": 6, "magnetic_order": "antiferromagnetic"}, "notes_on_the_results": {"notes": ["The cheapest pair is La–Ti (3.57 Å), whose exchange takes 2.64 eV.", "The mean distance to the atoms that were nearest to each site goes from 3.15 to 2.95 Å with Ti on La's site (4 Ge, which end at 2.83 to 3.09 Å) and from 2.83 to 3.00 Å with La on Ti's site (4 Ti and 4 Ge). The only distance that shortens by 0.4 Å or more, to under 3.6 Å, is Ti–Ti, from 3.57 to 3.10 Å.", "The exchanged atoms' moments: Ti +1.3 μB, against +0.9 on its own site. Each is counted in a sphere whose size follows the atom's shortest bond, so part of a change can come from that. It has a net moment of 3.33 μB.", "A learned potential (PET-OMat) gave DFT its first guesses, and found no other low minimum by pushing the atoms around this pair, leaving aside any in which it goes back. Also relaxed: La–Ti (3.55 Å), 0.08 eV higher; Ge–Ti (2.72 Å), 0.87 eV higher; another Ge–Ti (2.72 Å), 1.14 eV higher. Part of that comparison is only on the relaxation's coarser k-points. Further pairs were relaxed only with that potential, which puts Ge–La (3.16 Å), Ge–La (3.17 Å), Ge–La (3.13 Å) and 2 more higher, though it can misrank them.", "The remaining notes are on the crystal's structure and ground state.", "In its magnetic order, a distortion shifts atoms by up to 0.04 Å, which is averaged out in the structure that is given."]}, "run_times": {"this_property": ["The learned potential PET-OMat, relaxations of a supercell with an antisite pair (48 atoms, 9 defect positions): 51 s on 16 vCPUs (AMD EPYC).", "r²SCAN relaxation in a fixed cell, 6 runs (48 atoms, 16 k-points, spin-polarised): from 2.6 min (4 steps) to 6.9 min (9 steps) on 16 vCPUs (AMD EPYC), summing to 29 min.", "r²SCAN single point, 8 runs (spin-polarised): from 18 s (24 atoms, 32 k-points) to 16 min (48 atoms, 128 k-points) on 16 vCPUs (AMD EPYC), summing to 49 min.", "Together these used 21 vCPU-hours.", "Its runs, timed or not, include those on the perfect crystal."]}}